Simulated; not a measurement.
{"formula": "Ti6MoCo", "space_group": "I4/mmm", "property": "electric field gradients and quadrupole couplings", "method": {"name": "r²SCAN", "program": "dft", "known_error": "In our tests on 74 crystals, none a known magnet or with a U, 83 quadrupole couplings lay typically 10% from the measured ones, but small ones can be far off, and in four salts with nearly degenerate d orbitals Fe's Mössbauer splittings were mostly 1.6 to 3 times too large."}, "notes": ["The gradients are for atoms at rest. Vzz is the tensor's principal value of largest size. A coupling is the size of eQVzz/h, for the isotope's tabulated quadrupole moment Q (Stone, IAEA, INDC(NDS)-0833, 2021). A site's number counts its element's sites in the structure's order.", "The gradients are those of the magnetic state, whose order, uneven filling of the orbitals or slight distortion can give a site a gradient or an asymmetry that the structure's symmetry forbids. Where it makes a site's atoms differ, the largest is given. An NQR line leaves out the hyperfine field of that order, which would split it.", "The remaining notes are on the crystal's structure and ground state.", "r²SCAN puts the magnetic metals Cr, Fe and Co too low in energy beside many of their compounds, so one that has been made can seem unstable, most of all where that element is among its competing phases.", "r²SCAN can give a metal moments that are too large, or that the real one lacks, and can choose the wrong order."], "caution": "Some of these results are doubtful; see the notes after them.", "structure": {"cell": {"a": 4.364, "c": 13.447}, "sites": [["Ti", "4e", 0, 0, 0.2503], ["Ti", "8g", 0, 0.5, 0.1105], ["Mo", "2a", 0, 0, 0], ["Co", "2b", 0, 0, 0.5]], "relaxed_in": "r²SCAN", "starting_structure": "a calculated one from the Alexandria database"}, "values": {"sites": {"Ti1": {"Vzz_1e21_V_per_m2": 0.21, "asymmetry": 0.0, "isotope": "49Ti", "quadrupole_coupling_size_MHz": 1.25, "highest_NQR_line_MHz": 0.267}, "Ti2": {"Vzz_1e21_V_per_m2": 0.25, "asymmetry": 0.83, "isotope": "49Ti", "quadrupole_coupling_size_MHz": 1.52, "highest_NQR_line_MHz": 0.301}, "Mo": {"Vzz_1e21_V_per_m2": -1.03, "asymmetry": 0.0, "isotope": "95Mo", "quadrupole_coupling_size_MHz": 0.548, "highest_NQR_line_MHz": 0.164}, "Co": {"Vzz_1e21_V_per_m2": -0.41, "asymmetry": 0.0, "Vzz_axis": "along c", "isotope": "59Co", "quadrupole_coupling_size_MHz": 4.15, "highest_NQR_line_MHz": 0.888}}}, "ground_state": {"method": "r²SCAN", "program": "dft", "energy_above_hull_meV_per_atom": 64, "magnetic_order": "antiferromagnetic"}, "notes_on_the_results": {"notes": ["By Löwdin's projections, Co's d orbitals hold 7.80 electrons, and dxy + dx²−y² − (dxz + dyz)/2 − dz² is −0.04, with z along the axis of Vzz. These counts move charge from anions to cations, so they compare only between sites with like neighbours, and to about 0.03 electron. A positive imbalance makes Vzz more positive, but uneven p orbitals, which aren't counted, often outweigh it.", "At Ti1, Ti2 and Mo, a coarser mesh of k-points may change the gradient by up to a quarter, or by 0.04 × 10²¹ V/m² where it is small.", "Where the asymmetry is near 1, Vzz's sign and axis say little."]}, "run_times": {"this_property": ["r²SCAN single point with electric field gradients, 2 runs (16 atoms, spin-polarised): 43 s (384 k-points) and 1.7 min (726 k-points) on 16 vCPUs (Intel Xeon).", "r²SCAN single point (16 atoms, 384 k-points, spin-polarised): 61 s on 16 vCPUs (Intel Xeon).", "Together these used 55 vCPU-minutes."]}}